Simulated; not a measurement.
{"material": "Pt(001) on Hf-ended SrHfO₃(101) (orthorhombic perovskite structure)", "family": "metal films on oxides and halides", "design": {"metal": "Pt(001)", "substrate": "SrHfO3(101):Hf"}, "interface": "Pt(001) on Hf-ended SrHfO₃(101) (orthorhombic perovskite structure)", "metal_structure": "fcc", "model": "A clean film on a clean face, at 0 K. It is strained to a common cell with at least six of its atoms to a layer, and never to a smaller one or a multiple of that, even where the two lattices match, so it usually meets the face at many different sites. The work of adhesion is the work to part them, or twice the metal's surface energy if that is less. The contact angle follows from it by the Young–Dupré equation.", "method": "r²SCAN+rVV10 with PAW at 450 eV, in the DFT code. The learned potential PET-MAD searched for the face's reconstruction and the film's placing, and DFT relaxed the lowest that it found, with the ceramic's lower half held and the film's outer layers rigid. There is no dipole correction. Each material's crystal and surface energy, and an insulator's band edges, were calculated once beforehand, and aren't among this design's timed runs.", "check_against_measurements": {"summary": "The work of adhesion was compared with published wetting, mostly read at second hand (Harding 1970, Ogino 1973, Li 1992, Gladkikh 2015, and others). Nearly all is of liquid drops, whose works were divided by 0.78, the median ratio of the liquids' measured tensions to the calculated surface energies. On 46 pairs, changes were 0.73 J/m² off, against 0.84 for predicting none, but changes of substrate alone were no better than predicting none, and Fe, Co and Ni on silica came out about 1 J/m² too low. So the least change is supported only for a change of metal. A single contact angle, fitted to all pairs, does better, at 0.60. Pairs that reacted in the laboratory were left out, though some are allowed here, such as Ti on MgO. The angle was not scored, and the height and the barrier are unchecked. Three pairs that were found later, on Y₂O₃ and BaTiO₃, were missed by 0.4 to 0.6 J/m², and leave those figures nearly as they are. Only 16 of the listed crystals were compared, so the rest are unchecked, as are films of Sb, Bi and compounds.", "properties": {"work of adhesion": {"bar": "missed, with an error in a change of 0.73 J/m² where at most 0.45 was allowed, and 73% of signs right where 80% were needed", "least_change_taken_as_resolved": "0.8 J/m²"}}, "failed": {"a work of adhesion's change between two substrates": "an error in a change of 0.68 J/m², against a bar of 0.45 and 0.60 for predicting no change"}}, "warnings": ["This face's ending names its highest atoms, or an ionic crystal's highest cation, which needn't make up its whole outer plane."], "caution": "Some of these results are doubtful; see the notes after them.", "work_of_adhesion_J_per_m2": 1.84, "work_to_part_J_per_m2": 1.84, "work_to_part_before_sides_relax_J_per_m2": 2.73, "work_to_part_by_PET_MAD_J_per_m2": 1.16, "given_back_as_sides_relax_J_per_m2": {"film": 0.37, "ceramic": 0.52}, "contact_angle_degrees": 105, "metal_surface_energy_J_per_m2": 2.5, "ceramic_surface_energy_mean_of_both_faces_J_per_m2": 1.5, "first_layer_above_highest_ceramic_atom_angstrom": 2.16, "first_layer_to_nearest_ceramic_atom": {"Pt–O": {"least_angstrom": 2.09, "mean_angstrom": 2.67, "film_atoms": 9, "film_atoms_near_the_least": 5, "near_means_within_angstrom": 0.35}, "Pt–Hf": {"least_angstrom": 2.78, "mean_angstrom": 2.98, "film_atoms": 9, "film_atoms_near_the_least": 7, "near_means_within_angstrom": 0.35}, "Pt–Sr": {"least_angstrom": 4.26, "mean_angstrom": 4.72, "film_atoms": 9, "film_atoms_near_the_least": 5, "near_means_within_angstrom": 0.35}}, "in_the_top_angstrom_of_a_cell_of_the_bare_face": "8 O and 4 Hf", "area_angstrom2": 66.4, "film_principal_strains": [-0.0206, -0.0226], "angle_as_laid_between_film_shortest_in_plane_bond_and_face_shortest_repeat_degrees": 0.0, "k_mesh": [3, 3, 1], "electron_barrier_with_HSE06_edges_eV": 3.31, "ceramic_HSE06_gap_on_its_mesh_eV": 5.88, "barrier_range_over_the_middle_atoms_eV": 0.25, "barrier_definition": "The bulk's HSE06 conduction edge, lined up on the electrostatic potential at the slab's middle atoms, less the slab's r²SCAN+rVV10 Fermi level. The range is the span of those atoms' line-ups. That span is between single sites of a thin, relaxed slab, and isn't the mean's error. In 173 test designs the innermost atoms alone moved the mean by at most about 0.25 eV.", "bulk_HSE06_and_r2SCAN_edges_seconds_on_16_CPUs": 79, "crystals": ["SrHfO₃ is indexed in Pnma, with a = 5.781 Å, b = 8.139 Å, c = 5.754 Å, as DFT relaxed it. It started from the Materials Project's entry mp-3378, which PET-MAD relaxed first."], "structure_relaxed_by_PET_MAD": {"cell_angstrom": [[0.0, -8.139, 0.0], [8.156, 0.0, 0.0], [0.0, 0.0, 29.805]], "elements": ["O", "O", "O", "O", "Hf", "Hf", "Hf", "Hf", "O", "O", "O", "O", "Sr", "Sr", "O", "O", "O", "O", "Sr", "Sr", "O", "O", "O", "O", "Hf", "Hf", "Hf", "Hf", "O", "O", "O", "O", "Sr", "Sr", "O", "O", "O", "O", "Sr", "Sr", "O", "O", "O", "O", "Hf", "Hf", "Hf", "Hf", "O", "O", "O", "O", "Sr", "Sr", "O", "O", "O", "O", "Sr", "Sr", "Pt", "Pt", "Pt", "Pt", "Pt", "Pt", "Pt", "Pt", "Pt", "Pt", "Pt", "Pt", "Pt", "Pt", "Pt", "Pt", "Pt", "Pt", "Pt", "Pt", "Pt", "Pt", "Pt", "Pt", "Pt", "Pt", "Pt", "Pt", "Pt", "Pt", "Pt", "Pt", "Pt", "Pt", "Pt", "Pt"], "positions_angstrom": [[2.599, -2.038, 15.88], [4.149, -4.47, 15.846], [4.15, -7.745, 15.842], [6.584, -6.103, 15.938], [2.045, 0.03, 15.693], [6.233, -8.185, 15.696], [6.233, -4.023, 15.696], [2.046, -4.102, 15.695], [6.012, -2.033, 15.292], [0.072, -0.194, 15.261], [0.073, -3.874, 15.26], [1.897, -6.106, 15.246], [4.053, -6.104, 13.817], [-0.072, -6.106, 13.748], [2.357, -3.78, 13.693], [2.357, -0.291, 13.692], [5.911, -7.821, 13.696], [5.906, -4.381, 13.696], [0.118, -2.035, 13.588], [4.18, -2.035, 13.632], [6.358, -2.033, 11.984], [0.046, -4.346, 11.873], [0.047, -7.861, 11.87], [2.411, -6.104, 11.859], [6.159, -0.004, 11.631], [2.088, 0.0, 11.636], [2.088, -4.07, 11.636], [6.159, -4.065, 11.632], [1.764, -2.034, 11.399], [4.125, -0.276, 11.371], [4.125, -3.792, 11.369], [5.958, -6.103, 11.283], [8.139, -6.105, 9.743], [4.013, -6.105, 9.701], [6.409, -3.755, 9.592], [6.409, -0.316, 9.592], [1.866, -7.838, 9.585], [1.866, -4.372, 9.586], [4.247, -2.035, 9.549], [0.141, -2.035, 9.475], [2.399, -2.035, 7.832], [4.136, -4.447, 7.738], [4.136, -7.763, 7.739], [6.572, -6.105, 7.79], [2.1, -8.119, 7.498], [2.1, -4.092, 7.498], [6.171, -0.013, 7.513], [6.171, -4.058, 7.513], [5.749, -2.035, 7.35], [0.062, -0.373, 7.348], [0.062, -3.698, 7.348], [1.788, -6.105, 7.154], [4.154, -6.105, 5.717], [7.92, -6.105, 5.688], [2.281, -3.724, 5.5], [2.281, -0.348, 5.5], [6.045, -7.808, 5.519], [6.045, -4.402, 5.519], [0.37, -2.035, 5.574], [4.061, -2.036, 5.59], [9.042, -11.562, 18.336], [6.291, -11.526, 18.381], [11.363, -10.182, 17.896], [9.058, -8.77, 18.336], [6.309, -8.79, 18.386], [12.085, -7.502, 17.902], [9.623, -14.234, 18.07], [6.911, -14.228, 18.006], [12.09, -12.856, 17.903], [10.503, -12.876, 20.245], [7.731, -12.914, 20.281], [4.999, -12.896, 20.324], [10.359, -10.164, 20.353], [7.629, -10.163, 20.343], [4.827, -10.151, 20.192], [10.514, -7.454, 20.246], [7.745, -7.41, 20.282], [5.009, -7.404, 20.316], [9.036, -11.517, 22.342], [6.317, -11.517, 22.342], [11.754, -11.517, 22.342], [9.036, -8.804, 22.342], [6.317, -8.804, 22.342], [11.754, -8.804, 22.342], [9.036, -14.23, 22.342], [6.317, -14.23, 22.342], [11.754, -14.23, 22.342], [10.395, -12.874, 24.305], [7.676, -12.874, 24.305], [4.957, -12.874, 24.305], [10.395, -10.16, 24.305], [7.676, -10.16, 24.305], [4.957, -10.16, 24.305], [10.395, -7.447, 24.305], [7.676, -7.447, 24.305], [4.957, -7.447, 24.305]]}, "structure_relaxed_by_DFT": {"cell_angstrom": [[0.0, -8.139, 0.0], [8.156, 0.0, 0.0], [0.0, 0.0, 29.805]], "elements": ["O", "O", "O", "O", "Hf", "Hf", "Hf", "Hf", "O", "O", "O", "O", "Sr", "Sr", "O", "O", "O", "O", "Sr", "Sr", "O", "O", "O", "O", "Hf", "Hf", "Hf", "Hf", "O", "O", "O", "O", "Sr", "Sr", "O", "O", "O", "O", "Sr", "Sr", "O", "O", "O", "O", "Hf", "Hf", "Hf", "Hf", "O", "O", "O", "O", "Sr", "Sr", "O", "O", "O", "O", "Sr", "Sr", "Pt", "Pt", "Pt", "Pt", "Pt", "Pt", "Pt", "Pt", "Pt", "Pt", "Pt", "Pt", "Pt", "Pt", "Pt", "Pt", "Pt", "Pt", "Pt", "Pt", "Pt", "Pt", "Pt", "Pt", "Pt", "Pt", "Pt", "Pt", "Pt", "Pt", "Pt", "Pt", "Pt", "Pt", "Pt", "Pt"], "positions_angstrom": [[2.667, -2.034, 15.812], [4.155, -4.459, 15.768], [4.155, -7.749, 15.77], [6.618, -6.104, 15.912], [2.059, -0.046, 15.698], [6.241, -8.197, 15.639], [6.241, -4.01, 15.639], [2.06, -4.021, 15.697], [6.004, -2.034, 15.209], [0.088, -0.227, 15.234], [0.088, -3.841, 15.234], [1.834, -6.103, 15.537], [4.041, -6.104, 13.818], [-0.028, -6.104, 13.768], [2.356, -3.843, 13.69], [2.357, -0.221, 13.691], [5.929, -7.776, 13.674], [5.93, -4.431, 13.674], [0.119, -2.034, 13.536], [4.165, -2.033, 13.564], [6.354, -2.035, 11.977], [0.05, -4.346, 11.869], [0.05, -7.861, 11.869], [2.406, -6.104, 11.862], [6.165, 0.003, 11.614], [2.087, 0.01, 11.616], [2.087, -4.079, 11.616], [6.165, -4.072, 11.614], [1.777, -2.034, 11.437], [4.126, -0.279, 11.388], [4.126, -3.79, 11.388], [5.955, -6.104, 11.264], [8.139, -6.105, 9.743], [4.013, -6.105, 9.701], [6.409, -3.755, 9.592], [6.409, -0.316, 9.592], [1.866, -7.838, 9.585], [1.866, -4.372, 9.586], [4.247, -2.035, 9.549], [0.141, -2.035, 9.475], [2.399, -2.035, 7.832], [4.136, -4.447, 7.738], [4.136, -7.763, 7.739], [6.572, -6.105, 7.79], [2.1, -8.119, 7.498], [2.1, -4.092, 7.498], [6.171, -0.013, 7.513], [6.171, -4.058, 7.513], [5.749, -2.035, 7.35], [0.062, -0.373, 7.348], [0.062, -3.698, 7.348], [1.788, -6.105, 7.154], [4.154, -6.105, 5.717], [7.92, -6.105, 5.688], [2.281, -3.724, 5.5], [2.281, -0.348, 5.5], [6.045, -7.808, 5.519], [6.045, -4.402, 5.519], [0.37, -2.035, 5.574], [4.061, -2.036, 5.59], [9.071, -11.543, 18.294], [6.351, -11.544, 18.356], [11.442, -10.173, 17.884], [9.072, -8.806, 18.295], [6.356, -8.786, 18.358], [12.204, -7.507, 17.843], [9.823, -14.244, 17.844], [7.038, -14.235, 17.967], [12.206, -12.838, 17.842], [10.458, -12.908, 20.163], [7.724, -12.924, 20.246], [4.968, -12.905, 20.266], [10.379, -10.173, 20.312], [7.65, -10.17, 20.299], [4.858, -10.163, 20.154], [10.463, -7.437, 20.163], [7.731, -7.414, 20.246], [4.973, -7.421, 20.264], [9.025, -11.525, 22.263], [6.306, -11.525, 22.263], [11.744, -11.525, 22.263], [9.025, -8.812, 22.263], [6.306, -8.812, 22.263], [11.744, -8.812, 22.263], [9.025, -14.238, 22.263], [6.306, -14.238, 22.263], [11.744, -14.238, 22.263], [10.385, -12.881, 24.226], [7.666, -12.881, 24.226], [4.947, -12.881, 24.226], [10.385, -10.168, 24.226], [7.666, -10.168, 24.226], [4.947, -10.168, 24.226], [10.385, -7.455, 24.226], [7.666, -7.455, 24.226], [4.947, -7.455, 24.226]]}, "notes_on_the_results": {"warnings": ["The first layer's atoms have moved sideways against one another by 0.7 Å in rms, so that layer has turned or rearranged under the rest of the film, and the results are for that structure. In PET-MAD this placing takes 1.16 J/m² to part, against a median of 1.09 for all 16.", "Relaxed from where they part, the two sides would give 1.92 J/m². The work to part is less, since a side lies lower when it's relaxed as it was first made."]}, "run_times": ["search of a film's placings with PET-MAD (96 atoms): 105 s on 16 vCPUs (AMD EPYC).", "r²SCAN+rVV10 relaxation of a slab, 5 runs (36 to 96 atoms): 73 to 1,047 s each on 16 vCPUs (AMD EPYC).", "r²SCAN+rVV10 levels of a slab (96 atoms): 73 s on 16 vCPUs (AMD EPYC)."]}